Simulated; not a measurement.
{"formula": "LuMnO3", "space_group": "P6_3cm", "property": "the elastic constants, and the bulk, shear and Young's moduli", "method": {"name": "small strains, starting from the crystal as relaxed in PBEsol", "program": "our DFT code", "run_in": "PBEsol", "as_run": ["Our DFT code strained the relaxed crystal, in PBEsol."], "in_general": "The cell is strained slightly along each independent direction, its atoms are relaxed, and the elastic constants are read from the stresses, in the ground state's own method and magnetic order. The moduli are Hill's means for a dense polycrystal at 0 K. They say how a perfect crystal gives at first, and nothing of when it yields or breaks. Our DFT code, VASP or ABINIT gives the forces and stresses, and our own scripts fit the constants to them. Outside our DFT code they also relax the atoms, and they correct VASP's stress for its cutoff."}, "notes": ["Our DFT code strained the relaxed crystal, in PBEsol."], "values": {"bulk_modulus_in_GPa": 173, "shear_modulus_in_GPa": 76, "Young's_modulus_in_GPa": 200}, "structure": {"cell": {"a": 5.951, "c": 11.368}, "sites": [["Lu", "2a", 0, 0, 0], ["Lu", "4b", "1/3", "2/3", 0.0498], ["Mn", "6c", 0.3338, 0, 0.2786], ["O", "2a", 0, 0, 0.3027], ["O", "4b", "1/3", "2/3", 0.2578], ["O", "6c", 0.3023, 0, 0.1148], ["O", "6c", 0.3634, 0, 0.4419]], "relaxed_in": "PBEsol", "starting_structure": "a measured one from the Crystallography Open Database"}, "notes_on_the_results": {"notes": ["Elastic constants in GPa (atoms relaxed under strains of about 1%, x along a and y in the plane of a and b, averaged over magnetic domains): C₁₁ = 233, C₁₂ = 120, C₁₃ = 132, C₃₃ = 359, C₄₄ = 96.2.", "A polycrystal, by Hill's mean: bulk modulus 173 GPa, shear modulus 76.3 GPa, Young's modulus 200 GPa, Poisson's ratio 0.31."], "on_the_method": {"caveats": ["Its ground state is ferrimagnetic by opposed spins, unequal in size or number, on sites that are all alike in the starting structure."]}}, "run_times": {"this_calculation": ["Our DFT code, PBEsol relaxation in a fixed cell for the elastic constants, 7 runs (30 atoms, 180 k-points, spin-polarised): from 86 s (1 step) to 5.4 min (6 steps) on 16 vCPUs, summing to 27 min."]}}